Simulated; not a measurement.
{"formula": "InP", "crystal": "InP", "space_group": "F-43m", "property": "how much a point defect lowers the lattice thermal conductivity", "of": {"defect": "Sb on P's site", "site": "4c (0.25, 0.25, 0.25)", "charge": 0, "unpaired_electrons": 0, "guest's_distance_from_that_site_in_r²SCAN_Å": 0.0, "masses_amu": {"Sb": 121.8, "P": 31.0}, "1e20_per_cm3_as_percent_of_the_atoms": 0.26}, "series": ["Defects on P's site in InP, at a charge of 0, as scatterers of heat", "Sb on P's site in InP, at each charge, as a scatterer of heat", "Sb on P's site in different crystals, at a charge of 0, as a scatterer of heat"], "method": {"programs": "VASP 6.6.1 for the forces, phono3py 4.13 for three-phonon scattering and the Boltzmann equation, FourPhonon 1.3 for four-phonon scattering, and our own scripts for the sum over the three lowest branches, isotope scattering (by Tamura's formula), relaxations, force constants and T-matrix", "steps": ["The defect's spin and starting structure were taken from a separate search of ours in VASP, among several structures. By that search's energies in r²SCAN+rVV10, set against HSE06's band edges, this is its stable charge for Fermi levels from 0 to 1.42 eV above the valence-band top, in a gap of 1.42 eV.", "It was relaxed in r²SCAN in supercells of 64 and 216 sites, and from r²SCAN's structure in HSE06 and in PBEsol in 64, each at that method's own lattice constants. Since one k-point can distort a defect in the small supercell, r²SCAN relaxed it there with 4 symmetric ones, and the force that one alone then leaves was taken out of the other two methods' relaxations. Its distances and stretching constants are given for the large supercell in r²SCAN, and for the small one in the other two.", "In each of those, force constants were calculated for the guest and its first neighbours, and for any far-moved or spin-bearing atoms and their neighbours, by moves of ±0.02 Å, with symmetry used for equivalent atoms. In r²SCAN's small supercell that was done for the nearest 17 atoms, out to about the second neighbours, and every method takes the outer ones' part from there. HSE06 and PBEsol take the change from the small supercell to the large one from r²SCAN. Further out, to about 12 Å, the change in the force constants comes from the defect's strain and the pure crystal's third-order constants.", "Each phonon's rate of scattering is the T-matrix's, which holds to all orders for one defect in an endless crystal (after Mingo and others, 2010). It's averaged over the defect's orientations, multiplied by the concentration, and added to the phonon's other rates. A rate that is given for a frequency is a weighted mean over the phonons within about 12% of it, each scaled to it as the fourth power (or within about 20% and as the square, for the pure crystal's). So near a sharp resonance it can be far from the rate at that very frequency. Mass and bonds interfere, so their separate parts don't add up to the whole. A resonance here is a frequency at which one scattering channel's phase shift rises through an odd multiple of π/2, where that channel scatters as strongly as it can. It may be sharp or very broad, and is counted only if the shift goes on by at least 0.1π before it falls back. The shifts are found with the crystal's spectrum smoothed over about 0.2% of its highest frequency, so a resonance that needs a sharper feature of that spectrum, such as a flat band's edge, isn't counted. In 200 tests on coarser grids of frequencies and wavevectors, 96% gave the same result within 3%. In the others the lowest resonance moved by up to 60%, or was found on only one grid.", "The pure crystal was relaxed in each method, at 0 K and with no thermal expansion. HSE06's was relaxed in r²SCAN with the hybrid's change in the forces and stress added, as found in a supercell of 64 atoms.", "Its harmonic force constants come from moving each atom by ±0.02 Å, in r²SCAN in a supercell of 216 atoms. HSE06's and PBEsol's are those, plus the method's own difference from r²SCAN in 64 atoms. Each supercell has one k-point, away from Γ, and a cutoff of 420 eV. The host's In has its d shell in the PAW core. The dipoles' long-range part has VASP's Born charges in PBEsol, and the electronic permittivity in r²SCAN from our DFT code. It's multiplied by 1.01 in HSE06 and 0.87 in PBEsol, as fitted to their distant force constants.", "Its third- and fourth-order constants were fitted to the forces in small, randomly shaken supercells, in r²SCAN and in PBEsol. HSE06 has no fit of its own. It takes r²SCAN's, with the third order multiplied by 1.04, the ratio of the two methods' cubic forces in one shaken supercell.", "The conductivity is the lattice's alone, with three-phonon, four-phonon and natural isotope scattering, and is a mean over directions unless one is named. Relaxation times were summed over a mesh of 29,791 wavevectors, except in the three lowest branches, which our own script summed over 6,000 distinct ones that crowd towards Γ. There the three- and four-phonon rates are interpolated, with the three-phonon ones near Γ calculated on meshes two and four times as fine. For longer waves than were calculated, both are taken to fall as the square of the frequency. What the full solution of the Boltzmann equation adds to the relaxation times' result was taken from a mesh of 9,261 wavevectors, and the tunnelling between branches was added."], "known_error": "This method missed our pass mark against measurements at 300 K. For 11 impurities that give few free carriers, r²SCAN's added thermal resistivity is typically off by a factor of 1.6, either way, where the mark was 1.5. The worst three are off by 2.5 to 3, and the conductivity itself typically by 22%. Of 21 pairs of their samples that differ clearly, 15 are in the right order. A twelfth impurity gave no result. The change in the force constants is cut off beyond the nearest atoms, in every method alike. Against r²SCAN's own forces for a frozen sound wave, on ten dopants, that put the bonds' part of the scattering off by about 10% in the middle of the acoustic band, and by a typical factor of 1.5 (2.7 at worst) at the lowest frequencies tested, either way. Against published calculations of 12 defects, r²SCAN's added resistivity is within 40% for nine. For three shallow dopants it's about two to four times smaller than theirs, which we haven't explained."}, "results": {"r²SCAN": {"mean_conductivity_at_300_K_W_per_m_K": {"pure": 63.4, "1e17 per cm³": 63.1, "1e18 per cm³": 60.3, "1e19 per cm³": 47.7, "1e20 per cm³": 28.4, "1e21 per cm³": 13.7}, "defects_per_cm3_that_lower_it_by": {"a tenth": 2.4e+18, "half": 6.6e+19}, "with_1e20_defects_per_cm3": {"fall_at_300_K_percent": 55, "added_thermal_resistivity_at_300_K_m_K_per_kW": 19, "conductivity_at_300_K_with_part_of_the_scattering_W_per_m_K": {"the change of mass alone": 33.8, "the change of the bonds alone": 44.5}, "other_conductivities_W_per_m_K": {"at 200 K": {"pure": 114, "with_defects": 40.9}, "at 400 K": {"pure": 41.8, "with_defects": 21.9}, "at 600 K": {"pure": 23.1, "with_defects": 14.7}, "with boundaries that limit free paths to 20 nm, at 300 K": {"pure": 5.05, "with_defects": 4.1}, "with boundaries that limit free paths to 100 nm, at 300 K": {"pure": 14.2, "with_defects": 9.24}, "with boundaries that limit free paths to 1000 nm, at 300 K": {"pure": 36.9, "with_defects": 17.8}}, "below_which_half_of_the_heat_is_carried_by_relaxation_times_at_300_K": {"frequency_THz": {"pure": 1.5}, "free_path_nm": {"pure": 620}}, "mean_scattering_rates_of_phonons_at_300_K_per_ns": {"0.5 THz": {"by_the_defects": 0.042, "by_their_mass_alone": 0.034, "by_their_bonds_alone": 0.0056, "in_the_pure_crystal": 1.2}, "1 THz": {"by_the_defects": 1.5, "by_their_mass_alone": 0.88, "by_their_bonds_alone": 0.18, "in_the_pure_crystal": 5.0}, "1.5 THz": {"by_the_defects": 63, "by_their_mass_alone": 14, "by_their_bonds_alone": 4.3, "in_the_pure_crystal": 5.9}, "2 THz": {"by_the_defects": 39, "by_their_mass_alone": 17, "by_their_bonds_alone": 30, "in_the_pure_crystal": 20}}}, "lowest_resonance": "none up to 3.2 THz, below which over 90% of the pure crystal's heat is carried", "the_guest's_neighbours": [{"to": "4 In", "distance_Å": 2.76, "stretching_constant_eV_per_Å2": 6.0}], "P's_neighbours_in_the_pure_crystal": [{"to": "4 In", "distance_Å": 2.58, "stretching_constant_eV_per_Å2": 5.6}], "principal_stiffnesses_against_moving_that_atom_alone_eV_per_Å2": {"Sb": [10.2, 10.2, 10.2], "P in the pure crystal": [10.5, 10.5, 10.5]}}, "HSE06": {"mean_conductivity_at_300_K_W_per_m_K": {"pure": 70.2, "1e17 per cm³": 69.8, "1e18 per cm³": 66.9, "1e19 per cm³": 53.2, "1e20 per cm³": 31.6, "1e21 per cm³": 15.0}, "defects_per_cm3_that_lower_it_by": {"a tenth": 2.5e+18, "half": 6.8e+19}, "with_1e20_defects_per_cm3": {"fall_at_300_K_percent": 55, "added_thermal_resistivity_at_300_K_m_K_per_kW": 17, "conductivity_at_300_K_with_part_of_the_scattering_W_per_m_K": {"the change of mass alone": 37.0, "the change of the bonds alone": 51.2}, "other_conductivities_W_per_m_K": {"at 200 K": {"pure": 124, "with_defects": 45.3}, "at 400 K": {"pure": 46.4, "with_defects": 24.3}, "at 600 K": {"pure": 26.5, "with_defects": 16.5}, "with boundaries that limit free paths to 20 nm, at 300 K": {"pure": 5.17, "with_defects": 4.23}, "with boundaries that limit free paths to 100 nm, at 300 K": {"pure": 14.8, "with_defects": 9.8}, "with boundaries that limit free paths to 1000 nm, at 300 K": {"pure": 39.8, "with_defects": 19.6}}, "below_which_half_of_the_heat_is_carried_by_relaxation_times_at_300_K": {"frequency_THz": {"pure": 1.6}, "free_path_nm": {"pure": 690}}, "mean_scattering_rates_of_phonons_at_300_K_per_ns": {"0.5 THz": {"by_the_defects": 0.036, "by_their_mass_alone": 0.03, "by_their_bonds_alone": 0.0044, "in_the_pure_crystal": 1.1}, "1 THz": {"by_the_defects": 1.1, "by_their_mass_alone": 0.74, "by_their_bonds_alone": 0.13, "in_the_pure_crystal": 4.9}, "1.5 THz": {"by_the_defects": 39, "by_their_mass_alone": 10, "by_their_bonds_alone": 2.2, "in_the_pure_crystal": 4.6}, "2 THz": {"by_the_defects": 43, "by_their_mass_alone": 20, "by_their_bonds_alone": 24, "in_the_pure_crystal": 17}}}, "lowest_resonance": "none up to 3.5 THz, below which over 90% of the pure crystal's heat is carried", "the_guest's_neighbours": [{"to": "4 In", "distance_Å": 2.74, "stretching_constant_eV_per_Å2": 6.4}], "P's_neighbours_in_the_pure_crystal": [{"to": "4 In", "distance_Å": 2.56, "stretching_constant_eV_per_Å2": 5.8}], "principal_stiffnesses_against_moving_that_atom_alone_eV_per_Å2": {"Sb": [10.7, 10.7, 10.7], "P in the pure crystal": [10.9, 10.9, 10.9]}}, "PBEsol": {"mean_conductivity_at_300_K_W_per_m_K": {"pure": 52.4, "1e17 per cm³": 52.2, "1e18 per cm³": 50.0, "1e19 per cm³": 40.1, "1e20 per cm³": 24.5, "1e21 per cm³": 12.3}, "defects_per_cm3_that_lower_it_by": {"a tenth": 2.5e+18, "half": 7.7e+19}, "with_1e20_defects_per_cm3": {"fall_at_300_K_percent": 53, "added_thermal_resistivity_at_300_K_m_K_per_kW": 22, "conductivity_at_300_K_with_part_of_the_scattering_W_per_m_K": {"the change of mass alone": 29.3, "the change of the bonds alone": 36.5}, "other_conductivities_W_per_m_K": {"at 200 K": {"pure": 97.6, "with_defects": 35.8}, "at 400 K": {"pure": 34.2, "with_defects": 18.7}, "at 600 K": {"pure": 18.5, "with_defects": 12.3}, "with boundaries that limit free paths to 20 nm, at 300 K": {"pure": 4.65, "with_defects": 3.79}, "with boundaries that limit free paths to 100 nm, at 300 K": {"pure": 12.4, "with_defects": 8.12}, "with boundaries that limit free paths to 1000 nm, at 300 K": {"pure": 30.6, "with_defects": 15.2}}, "below_which_half_of_the_heat_is_carried_by_relaxation_times_at_300_K": {"frequency_THz": {"pure": 1.4}, "free_path_nm": {"pure": 630}}, "mean_scattering_rates_of_phonons_at_300_K_per_ns": {"0.5 THz": {"by_the_defects": 0.053, "by_their_mass_alone": 0.04, "by_their_bonds_alone": 0.0082, "in_the_pure_crystal": 1.5}, "1 THz": {"by_the_defects": 2.5, "by_their_mass_alone": 1.2, "by_their_bonds_alone": 0.29, "in_the_pure_crystal": 4.5}, "1.5 THz": {"by_the_defects": 72, "by_their_mass_alone": 20, "by_their_bonds_alone": 12, "in_the_pure_crystal": 9.6}, "2 THz": {"by_the_defects": 32, "by_their_mass_alone": 11, "by_their_bonds_alone": 27, "in_the_pure_crystal": 27}}}, "lowest_resonance": "none up to 2.9 THz, below which over 90% of the pure crystal's heat is carried", "the_guest's_neighbours": [{"to": "4 In", "distance_Å": 2.75, "stretching_constant_eV_per_Å2": 6.1}], "P's_neighbours_in_the_pure_crystal": [{"to": "4 In", "distance_Å": 2.57, "stretching_constant_eV_per_Å2": 5.6}], "principal_stiffnesses_against_moving_that_atom_alone_eV_per_Å2": {"Sb": [9.8, 9.8, 9.8], "P in the pure crystal": [10.2, 10.2, 10.2]}}}, "agreement": "At 300 K, 1e20 of these defects per cm³ lower the mean conductivity by 55% in r²SCAN, 55% in HSE06 and 53% in PBEsol. So the methods roughly agree on the added resistivity, whose largest value is 1.25 times the smallest. Beside that of the P that it replaces, the guest's mean stiffness is 3% lower in r²SCAN, 2% lower in HSE06 and 4% lower in PBEsol. In every method the change of mass alone scatters more than that of the bonds. None of them has a resonance in the range that was searched.", "structure": {"host": {"cell_in_Å": {"r²SCAN": {"a": 5.947}, "HSE06": {"a": 5.922}, "PBEsol": {"a": 5.932}}, "sites_in_r²SCAN": [["In", "4a", 0.0, 0.0, 0.0], ["P", "4c", 0.25, 0.25, 0.25]], "starting_structure": "a measured one from the Crystallography Open Database"}, "the_guest's_place_in_r²SCAN_as_fractions_of_the_cell": [0.25, 0.25, 0.25], "nearby_atoms_in_r²SCAN_in_Å_from_the_guest_with_x_along_a_and_y_in_the_plane_of_a_and_b": [["Sb", 0.0, 0.0, 0.0], ["In", -1.59, -1.59, -1.59], ["In", 1.59, 1.59, -1.59], ["In", 1.59, -1.59, 1.59], ["In", -1.59, 1.59, 1.59], ["P", 3.01, 3.01, 0.0], ["P", -3.01, -3.01, 0.0], ["P", -3.01, 0.0, -3.01], ["P", 0.0, 3.01, -3.01], ["P", 3.01, 0.0, 3.01], ["P", 0.0, -3.01, 3.01], ["P", 3.01, -3.01, 0.0], ["P", 0.0, -3.01, -3.01], ["P", 3.01, 0.0, -3.01], ["P", -3.01, 3.01, 0.0], ["P", -3.01, 0.0, 3.01], ["P", 0.0, 3.01, 3.01]]}, "notes": {"on all the methods": ["These values are for this defect alone, spread at random, with no clusters or precipitates. The higher concentrations may be far more than the crystal can dissolve.", "Spin–orbit coupling is left out.", "In r²SCAN, the added resistivity at 1e20 per cm³ changes by 1.7% without the finest mesh of wavevectors, by relaxation times, and by 3.3% if the second neighbours' own force constants come from the strain alone.", "The pure crystal's own force constants and scattering rates were calculated once beforehand, in 161 core-hours, which the runs below leave out."], "on r²SCAN": ["Left free, it lost some of the symmetry of r²SCAN's structure in the small supercell, but gained under 1 meV by that. The single k-point lacks that symmetry too and is the likely cause, so it was relaxed again with the symmetry held, and that is the structure used."]}, "run_times": ["r²SCAN relaxation in VASP, 3 runs (64 to 216 atoms): 387 to 837 s each on 32 vCPUs (AMD EPYC, Intel Xeon).", "r²SCAN relaxation in VASP (64 atoms): 53 s on 16 vCPUs (AMD EPYC).", "r²SCAN force constants in VASP (64 atoms): 449 s on 16 vCPUs (AMD EPYC).", "the change in the force constants, and the supercell's stability, 4 runs: 2 s each on 4 vCPUs (AMD EPYC, Intel Xeon).", "r²SCAN force constants in VASP, 2 runs (216 atoms): 802 to 946 s each on 32 vCPUs (AMD EPYC, Intel Xeon).", "the T-matrix, and the Boltzmann equation in phono3py, 3 runs: 267 to 396 s each on 16 vCPUs (AMD EPYC, Intel Xeon).", "the scattering's phase shifts, for any resonances, 3 runs: 56 to 90 s each on 16 vCPUs (AMD EPYC).", "HSE06 relaxation in VASP (64 atoms): 359 s on 16 vCPUs (AMD EPYC).", "HSE06 force constants in VASP (64 atoms): 1,620 s on 16 vCPUs (AMD EPYC).", "PBEsol relaxation in VASP, 2 runs (64 atoms): 188 to 198 s each on 16 vCPUs (Intel Xeon).", "PBEsol force constants in VASP (64 atoms): 165 s on 16 vCPUs (Intel Xeon)."]}